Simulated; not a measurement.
{"formula": "K2Mg2PoO6", "space_group": "C2/m", "property": "refractive index and optical absorption", "method": {"name": "r²SCAN by independent particles, moved to HSE06's gap, without excitons, local fields, phonons or spin–orbit coupling", "program": "dft", "known_error": "In our tests on 54 crystals with direct gaps over 1.2 eV, it missed the refractive index measured below the gap by 3% on average, while Abbe numbers were about a quarter too high, and absorption near the edge was often only half the measured."}, "notes": ["If p, d or f levels of Po form a band edge, spin–orbit coupling mixes them, which can brighten a weak or forbidden transition, though not one that parity forbids, and can shrink the spread between polarisations.", "The onsets share the error of HSE06's gap. In our tests on 150 semiconductors to which it gave 1 to 4 eV, HSE06 missed the measured gap by 0.3 eV on average, and was up to about 1 eV too narrow in ionic ones.", "The remaining notes are on the crystal's structure and ground state.", "Nearly all the compounds of Po from which the hull is built are copies of like elements' compounds, so a missing competing phase is likelier than usual."], "caution": "The crystal's structure or ground state is in some doubt; see the notes after the results.", "values": {"refractive_index_at_long_wavelengths": 1.8, "electronic_permittivity": 3.23, "refractive_index_at_589_nm": 1.85, "refractive_index_at_589_nm_by_polarisation": {"perpendicular to the ab plane": 1.78, "along a": 1.88, "along b": 1.88}, "birefringence_at_long_wavelengths": 0.088, "birefringence_at_589_nm": 0.102, "abbe_number": 21, "onset_of_direct_absorption_at_1_per_μm_eV": 3.87, "onset_above_band_gap_eV": 0.42, "onset_of_direct_absorption_at_10_per_μm_eV": 4.0, "direct_absorption_at_589_nm_per_μm": 0, "efficiency_of_an_ideal_solar_cell_0.5_μm_thick_by_direct_absorption_percent": 0.2}, "structure": {"cell": {"a": 5.466, "b": 9.365, "c": 6.566, "beta": 107.98}, "sites": [["K", "4g", 0, 0.1745, 0], ["Mg", "4h", 0, 0.335, 0.5], ["Po", "2c", 0, 0, 0.5], ["O", "4i", 0.2571, 0, 0.3283], ["O", "8j", 0.2217, 0.1628, 0.6732]], "relaxed_in": "r²SCAN", "starting_structure": "a guess, made by putting other elements into another crystal's structure, with its cell estimated from like compounds, by learned potentials and a fit to DFT's volumes"}, "ground_state": {"method": "r²SCAN", "program": "dft", "energy_above_hull_meV_per_atom": 0, "magnetic_order": "none"}, "notes_on_the_results": {"notes": ["Every transition is moved up by 1.07 eV, which makes the least direct gap 3.73 eV, as in HSE06. The band gap in HSE06 is 3.45 eV, and without phonons nothing is absorbed between the two.", "The transition across r²SCAN's least direct gap, at Γ, is forbidden or nearly so: its Kane energy 2|p|²/m is under 0.01 eV. The first transition at that point whose mean Kane energy is 1 eV or more lies 0.18 eV higher.", "Some polarisation reaches 1 per μm at 3.79 eV, and at 3.91 eV all of them do, a spread of 0.12 eV. The first polarisation lies nearly perpendicular to the ab plane and the last along b, 90° apart.", "Up to 11 eV, the mean ε₂, smoothed by 0.1 eV, has 6 peaks, of which the lowest in energy and the most prominent are 2.7 at 4.3 eV, 6.8 at 7.9 eV, 3.8 at 9.1 eV and 3.9 at 9.8 eV.", "The remaining notes are on the crystal's structure and ground state.", "Spin–orbit coupling narrows the gap in r²SCAN little, if at all. In our tests on such compounds of Pb, Bi or Po, that gap was typically 20 to 30% narrower than HSE06's, which may itself be too wide."]}, "run_times": {"this_property": ["HSE06 single point with band energies (11 atoms, 63 k-points, bands at 6 k-points): 31 s on 16 vCPUs (Intel Xeon).", "r²SCAN single point with independent-particle optics, 2 runs (11 atoms, 100 k-points): 12 s (1 k-point for the optics, 19 empty bands) and 4.5 min (35 empty bands, k·p interpolation between the k-points) on 4 vCPUs (Intel Xeon).", "Together these used 27 vCPU-minutes."]}}